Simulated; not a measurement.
{"formula": "Sr3PtZn", "space_group": "P2_1/m", "property": "optical response and colour of a metal", "method": {"name": "r²SCAN", "program": "dft", "known_error": "In our tests on 21 metals, its reflectance near 633 nm missed the measured one by 4 percentage points in the median, but by 19 to 28 in copper, TiN and AuAl₂, and in an earlier test by 38 in VN."}, "notes": ["The spectrum is that of independent particles, without local fields or spin–orbit coupling. The free electrons' damping isn't calculated, but taken as 0.1 eV. The transitions between bands are smeared by 0.1 eV, and their lifetimes, which would smooth peaks and dips, are left out.", "A reflectance is a flat surface's at normal incidence, and the colour is that of its mirror reflection in daylight. They and ε are means over polarisations. The film is free-standing and has that mean ε, and the sunlight is AM1.5G. The sphere is far smaller than the wavelength, and a value for a range is a mean over photon energy. The dip is the lowest clear local minimum from 390 to 750 nm, and its place is only rough.", "The lowest plasmon is taken as the first energy at which ε₁ rises through zero with an ε₂ under 2, or under 5 if that zero is sharp. The strongest peak of energy loss can lie far higher."], "structure": {"cell": {"a": 7.415, "b": 4.293, "c": 11.083, "beta": 103.94}, "sites": [["Sr", "2e", 0.2171, 0.25, 0.0675], ["Sr", "2e", 0.2495, 0.25, 0.4343], ["Sr", "2e", 0.7681, 0.25, 0.238], ["Pt", "2e", 0.9217, 0.25, 0.7789], ["Zn", "2e", 0.5668, 0.25, 0.7231]], "relaxed_in": "r²SCAN", "starting_structure": "a calculated one from the Alexandria database"}, "values": {"unscreened_plasma_energy_of_free_electrons_eV": 3.16, "least_unscreened_plasma_energy_over_polarisations_eV": 2.89, "polarisation_of_plasmon_and_onset": "in the direction in which the crystal conducts best", "lowest_plasmon_eV": 7.51, "interband_onset_eV": null, "reflectance_percent": {"450 nm": 37, "550 nm": 43, "633 nm": 55, "650 nm": 56}, "permittivity_at_633_nm": {"ε1": -4.9, "ε2": 7.7}, "dip_in_reflectance": {"wavelength_nm": 430, "reflectance_percent": 34}, "interband_ε2": {"0.5 eV": 48, "0.75 eV": 25, "1 eV": 18, "1.25 eV": 15, "1.5 eV": 12, "2 eV": 7.1, "3 eV": 6.8, "5 eV": 2.8}, "plasmonic_quality_−ε1/ε2_at_633_nm": 0.64, "colour_CIELAB": {"L*": 73, "a*": 7, "b*": 9, "C*": 12}, "sunlight_absorbed_by_an_opaque_piece_percent": 44, "daylight_through_a_10_nm_film_percent": 53, "width_of_hyperbolic_range_eV": 0.0, "absorption_of_a_small_sphere_in_water_um2_per_um3": {"400 to 700 nm": 35, "700 to 1350 nm": 9.8}, "mean_interband_ε2_from_800_to_2500_nm": 21}, "ground_state": {"method": "r²SCAN", "program": "dft", "energy_above_hull_meV_per_atom": 48, "magnetic_order": "none"}, "notes_on_the_results": {"notes": ["The free electrons' plasma energy is 3.16 eV (3.4 nearly perpendicular to the bc plane, 3.1 along b and 2.9 at 4° from c). The plasmon is given for light polarised in the direction in which the crystal conducts best. That polarisation's ε₁ first rises through zero at 2.30 eV, but with an ε₂ of 6.3 that is too damped to count as a plasmon. The lowest zero that is sharp, or has little loss, is the plasmon at 7.51 eV.", "For light polarised in the direction in which the crystal conducts best, the ε₂ of the transitions between bands is already over 1 at 0.3 eV, the lowest energy that is looked at, so no onset is given. A clear window, in which it stays under 1 just above the plasmon, is looked for only where the plasmon lies under 5 eV.", "At 633 nm, depending on the polarisation, the reflectance runs from 51 to 59%, a contrast of 8 points.", "The absorption of a small sphere of it in water has no strong, clear peak between 0.5 and 5 eV, but rises to 103 μm² per μm³ by 5 eV. The sphere's plasmon needs ε₁ near −3.5 and a small ε₂.", "From 6.11 eV to 6.82 eV, ε₁ is negative for one polarisation and positive for another, and that is the widest of several such stretches. But to count as hyperbolic it has to be larger in size than ε₂ in both, and no such range is 0.05 eV wide. Within that stretch it comes nearest at 6.48 eV, where ε is −0.33 + 1.6i nearly perpendicular to the bc plane and 0.28 + 2.1i at 3° from c."]}, "run_times": {"this_property": ["r²SCAN single point with independent-particle optics (10 atoms, 168 k-points, 84-point k-mesh for the optics, 193 bands, k·p interpolation between the k-points): 2.3 min on 4 vCPUs (AMD EPYC)."]}}